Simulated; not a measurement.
{"formula": "CsVI3", "space_group": "P6_3/mmc", "property": "dielectric response", "method": {"name": "r²SCAN+U+rVV10 (U = 1 eV on V) finite displacements for the vibrations and the Born charges, by forces and Berry phases, and HSE06 perturbation theory for the electronic permittivity, at 0 K, in its magnetic order and averaged over that order's domains", "program": "dft", "known_error": "In our tests of this method on magnetic insulators in which HSE06 gave a value, most of them with a U, the electronic permittivity was typically 5% from the measured one (12 crystals, whose mean errors reached 10%), and the static one typically 7% (15, many measured at room temperature, whose mean errors reached 21%)."}, "notes": ["Perturbation theory here doesn't take r²SCAN with spin, so the electronic permittivity is HSE06's, on the same structure.", "The indices and the reflectance, at normal incidence, hold well below the gap and above the vibrations, and the polarisability is by Clausius and Mossotti's relation. A single permittivity is a mean over directions, and the single index and the reflectance follow from the mean electronic permittivity. The principal indices are listed lowest first, and the birefringence is their spread.", "Tensors have x along a and y in the plane of a and b, and a Born tensor is that of the atom at its site's listed position, with a row for each direction of the field.", "The listed frequencies are harmonic, at Γ and transverse, with each degenerate set given once. Stability away from Γ wasn't calculated.", "The values leave out spin–orbit coupling.", "The remaining notes are on the crystal's structure and ground state.", "In our tests on five chlorides and bromides, the gap in r²SCAN with a U was up to 1.5 eV too narrow.", "r²SCAN+U+rVV10 can choose the wrong magnetic order, or give one to a crystal that really has none."], "structure": {"cell": {"a": 8.11, "c": 6.765}, "sites": [["Cs", "2c", "1/3", "2/3", 0.25], ["V", "2a", 0, 0, 0], ["I", "6h", 0.8358, 0.6716, 0.25]], "relaxed_in": "r²SCAN+U+rVV10 (U = 1 eV on V)", "starting_structure": "a measured one from the Crystallography Open Database"}, "values": {"static_permittivity": 6.85, "electronic_permittivity": 3.78, "ionic_permittivity": 3.07, "refractive_index": 1.94, "principal_refractive_indices": [1.918, 1.918, 1.995], "birefringence": 0.078, "reflectance_below_the_gap": 0.103, "electronic_polarisability_Å3_per_formula_unit": 22.1, "static_permittivity_tensor": [[6.52, 0, 0], [0, 6.52, 0], [0, 0, 7.5]], "electronic_permittivity_tensor": [[3.68, 0, 0], [0, 3.68, 0], [0, 0, 3.98]], "born_charges_e": [{"site": "Cs", "mean": 1.43, "tensor": [[1.48, 0, 0], [0, 1.48, 0], [0, 0, 1.34]]}, {"site": "V", "mean": 1.49, "tensor": [[1.24, 0, 0], [0, 1.24, 0], [0, 0, 1.99]]}, {"site": "I", "mean": -0.97, "tensor": [[-0.57, 0, 0], [0, -1.25, 0], [0, 0, -1.11]]}], "infrared_active_frequencies_cm-1": [40, 47, 78, 181, 205], "permittivity_that_each_adds": [0.9, 1.68, 0.02, 0.27, 0.19], "other_optical_frequencies_cm-1": [25, 37, 39, 59, 69, 75, 76, 90, 97, 104, 123, 179, 209], "highest_polar_longitudinal_frequency_cm-1": 213}, "ground_state": {"method": "r²SCAN+U+rVV10", "program": "dft", "energy_above_hull_meV_per_atom": 0, "magnetic_order": "antiferromagnetic"}, "notes_on_the_results": {"notes": ["Of the 3.07 that the ions add to the mean permittivity, 1.68 comes from the vibration at 47 cm⁻¹ (kinetic energy 73% Cs and 23% I), 0.90 from that at 40 cm⁻¹ (76% Cs and 21% I) and 0.27 from that at 181 cm⁻¹ (88% V and 12% I). The polar vibrations' mean frequency, weighted by what each adds and taken over inverse squares, is 48 cm⁻¹.", "The lowest optical vibration's kinetic energy is 100% I, and the highest one's 86% V and 14% I.", "The structure's symmetry forbids piezoelectricity.", "For comparison, the crystal was relaxed again and calculated wholly in PBEsol, with a U of 2.4 eV on V, without dispersion forces. Its volume there is 1.5% smaller. Its gap on the k-mesh is then 2.50 eV. That gives a mean electronic permittivity of 4.18 and a static one of 9.03, with the lowest vibration at 21 cm⁻¹. That relaxation, and any run in PBEsol with phonons or Berry phases, count in this record's times, but not in its values."]}, "run_times": {"this_property": ["r²SCAN+U+rVV10 finite-difference Γ-point phonons with their ground state (20 atoms, 24 k-points, spin-polarised): 5.2 min on 16 vCPUs (AMD EPYC).", "r²SCAN+U+rVV10 single point with Berry-phase polarisation, 13 runs (20 atoms, 40 k-points, spin-polarised): 18 to 54 s each on 16 vCPUs (AMD EPYC), summing to 10 min.", "HSE06 single point (20 atoms, 8 k-points, spin-polarised): 43 s on 16 vCPUs (AMD EPYC).", "HSE06 DFPT permittivity and Born charges with their ground state (20 atoms, 8 k-points, further k-points of its own for the field's response, spin-polarised): 13 min on 32 vCPUs (AMD EPYC).", "PBEsol+U single point (20 atoms, 18 k-points, spin-polarised): 24 s on 4 vCPUs (AMD EPYC).", "PBEsol+U relaxation, 2 runs (20 atoms, spin-polarised): 16 s (18 k-points, 5 steps) and 17 s (48 k-points, 2 steps) on 16 vCPUs (AMD EPYC).", "PBEsol+U single point with band energies, 3 runs (20 atoms, 48 k-points, spin-polarised): from 23 s (bands at 12 k-points) to 55 s (bands at 73 k-points) on 16 vCPUs (AMD EPYC), summing to 1.9 min.", "PBEsol+U DFPT Γ-point phonons, permittivity and Born charges with their ground state (20 atoms, 24 k-points, further k-points of its own for the field's response, spin-polarised): 3.7 min on 16 vCPUs (AMD EPYC).", "Together these used 13 vCPU-hours."]}}